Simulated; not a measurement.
{"formula": "ZrI3", "space_group": "Pmmn", "property": "a calculation that gave no result", "of": "relaxed structure and ground state", "method": {"name": "OFR2", "program": "VASP 6.6.1", "in_general": "The crystal is relaxed with density functional theory in VASP, a plane-wave PAW code, using OFR2, a meta-GGA functional that takes the density's Laplacian in place of the orbitals' kinetic energy, with spin. DFT starts from a learned potential's guess (PET-MAD or PET-OMat) where that lies near the starting structure, and from the starting structure too where the guess goes far. A few collinear magnetic orders are tried wherever a moment survives, and the relaxation keeps the starting symmetry unless such an order lowers it. All this is at 0 K, for perfectly ordered crystals, without zero-point energy, spin–orbit coupling, a Hubbard U or long-range dispersion forces. VASP gives the energies, forces and stresses, and our own optimiser moves the atoms and the cell, with the stress corrected for the finite cutoff. In our tests 14 of 17 magnets with up to four atoms gave a result, for 4 to 38 core-hours each, and most larger ones hadn't after three hours on 16 CPUs. Its stress missed its energy's slope by enough to move the volumes of elemental H, Mn and Fe by 4 to 5%, and its forces on Zr were noisy by up to 0.08 eV/Å. Two elements that it doesn't take here converged in it to energies that seem too low by over 0.1 eV per atom, and a compound could do the same.", "caveats": ["An early structure has it in P6₃/mcm. This is the later one, in Pmmn, with Zr in pairs."]}, "notes": ["Its times may leave out other runs that it had begun."], "structure": {"relaxed_in": null, "starting_structure": "a calculated one from the Materials Project", "before_relaxation": {"space_group": "Pmmn", "origin_choice": 2, "cell": {"a": 6.68, "b": 13.194, "c": 7.6}, "sites": [["Zr", "4f", 0.0178, 0.25, 0.2469], ["I", "2a", 0.25, 0.25, 0.9266], ["I", "2b", 0.25, 0.75, 0.4424], ["I", "4e", 0.25, 0.0904, 0.4076], ["I", "4e", 0.25, 0.595, 0.9081]]}}, "notes_on_the_results": {"notes": ["The electrons did not reach self-consistency."]}, "run_times": {"this_calculation": ["The learned potential PET-MAD, first guess at the structure, which DFT may not use (16 atoms): 13 s on 4 vCPUs (AMD EPYC).", "VASP, OFR2 single point, with its SCF unconverged, 2 runs (16 atoms, 8 k-points, spin-polarised, light settings): 79 min to 2.5 h each on 4 vCPUs.", "VASP, check of an input that wasn't run, unfinished: 2 s on 4 vCPUs (AMD EPYC).", "Together these used 15 vCPU-hours."]}}